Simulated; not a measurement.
{"formula": "Ta2Pd8Ga", "space_group": "Immm", "property": "Bader charges", "method": {"name": "r²SCAN, with Bader's analysis of the density", "program": "our DFT code", "known_error": "In our tests on over 100 crystals, our DFT code's and VASP's mean charges of an element differed by 0.01 e in the median, and by about 0.3 e at most, in perchlorates, where our DFT code's match a calculation with all the electrons."}, "notes": ["Sites are numbered by element in the order of the structure's list, and are given only where an element's atoms differ by 0.05 e or more.", "A Bader charge is not an oxidation state: in a salt it's usually smaller, and in an alloy it also counts how the atoms share the space.", "Our own script averages the atoms' charges, and gives any maximum of the density on a bond between two like atoms of a non-metal or metalloid to those atoms.", "Electrons between the atoms, as in an electride, count as an atom's unless the density has a maximum there.", "The values leave out spin–orbit coupling."], "values": {"mean_charges_e": {"Ta": 1.61, "Pd": -0.48, "Ga": 0.63}, "charges_of_unlike_sites_e": {"Pd1": -0.37, "Pd2": -0.47, "Pd3": -0.54}, "mean_basin_volumes_Å3": {"Ta": 13.1, "Pd": 16.7, "Ga": 11.2}}, "structure": {"cell": {"a": 4.525, "b": 5.668, "c": 13.342}, "sites": [["Ta", "4i", 0, 0, 0.1884], ["Pd", "4g", 0, 0.2423, 0], ["Pd", "4j", 0.5, 0, 0.3166], ["Pd", "8l", 0, 0.2633, 0.3607], ["Ga", "2c", 0.5, 0.5, 0]], "relaxed_in": "r²SCAN", "starting_structure": "a calculated one from the Alexandria database"}, "ground_state": {"method": "r²SCAN", "program": "our DFT code", "energy_above_hull_meV_per_atom": 85, "magnetic_order": "none"}, "run_times": {"this_property": ["Our DFT code, r²SCAN single point with Bader charges (11 atoms, 540 k-points): 99 s on 4 vCPUs (Intel Xeon)."]}}